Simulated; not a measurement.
{"formula": "TeO2", "space_group": "Ima2", "property": "Seebeck coefficient against doping and temperature", "of": {"carriers": "holes"}, "method": {"name": "Boltzmann equation at a constant relaxation time, on HSE06's bands with spin–orbit coupling, as our own script fitted them to its levels and r²SCAN's", "program": "The DFT code and BoltzTraP2 26.3.1", "known_error": "In our only tests with gaps over 1 eV in r²SCAN, on three oxides and TiCoSb, whose gaps reach 2.2 eV, it fell short of all 14 measured coefficients, typically by a third."}, "notes": ["BoltzTraP2 interpolated the bands from 423 k-points that symmetry leaves distinct, and misses further points near the edges by about 1 meV.", "Each mass is that of one parabolic band with as many holes and the same conductivity or Seebeck coefficient.", "The values without an axis are for grains of all orientations side by side.", "While one sign of carrier conducts, the coefficient depends on how the relaxation time changes with energy, and not on its length. The second set of values has scattering in proportion to the density of states, which in doped crystals missed measurements by more, nearly always falling short, and sometimes had the wrong sign.", "Doping only moves the Fermi level in the static crystal's bands, which is crude at 10²¹ per cm³. Phonon drag and polarons are left out, and whether the crystal can be so doped or so heated isn't calculated.", "The remaining notes are on the crystal's structure and ground state.", "The gap in r²SCAN is typically 20 to 30% too narrow, by our tests.", "With spin–orbit coupling a gap in r²SCAN is usually too narrow, so it needn't be nearer the real one than the gap without."], "caution": "Some of these results are doubtful; see the notes after them.", "structure": {"cell": {"a": 6.885, "b": 13.096, "c": 4.502}, "sites": [["Te", "4b", 0.25, 0.127, 0], ["Te", "4b", 0.25, 0.6437, 0.2071], ["O", "4b", 0.25, 0.5146, 0.517], ["O", "4b", 0.25, 0.7048, 0.5908], ["O", "8c", 0.0556, 0.148, 0.7104]], "relaxed_in": "r²SCAN", "starting_structure": "a calculated one from the Alexandria database"}, "values": {"net_doping_per_cm3": [1e+18, 1e+19, 1e+20, 1e+21], "seebeck_coefficient_microvolt_per_K": {"300 K": [659, 461, 266, 102], "600 K": [742, 544, 346, 158], "900 K": [782, 583, 385, 190]}, "seebeck_coefficient_with_scattering_by_density_of_states_microvolt_per_K": {"300 K": [614, 416, 219, 61], "600 K": [703, 505, 309, 136], "900 K": [763, 565, 368, 185]}, "seebeck_coefficient_by_axis_microvolt_per_K": {"a": {"300 K": [652, 453, 258, 92], "600 K": [735, 536, 339, 154], "900 K": [783, 584, 387, 196]}, "b": {"300 K": [682, 484, 290, 128], "600 K": [772, 573, 376, 184], "900 K": [805, 606, 408, 209]}, "c": {"300 K": [668, 470, 275, 111], "600 K": [746, 548, 350, 156], "900 K": [775, 576, 378, 178]}}, "conductivity_over_relaxation_time_1e18_per_ohm_m_s": {"300 K": [0.015, 0.15, 1.5, 13], "600 K": [0.012, 0.12, 1.2, 11], "900 K": [0.011, 0.11, 1.1, 10]}, "conductivity_over_relaxation_time_by_axis_1e18_per_ohm_m_s": {"a": {"300 K": [0.027, 0.27, 2.6, 20], "600 K": [0.02, 0.2, 2.0, 17], "900 K": [0.017, 0.17, 1.7, 16]}, "b": {"300 K": [0.0028, 0.028, 0.28, 2.9], "600 K": [0.0029, 0.029, 0.29, 2.9], "900 K": [0.0028, 0.028, 0.28, 2.8]}, "c": {"300 K": [0.016, 0.16, 1.6, 15], "600 K": [0.014, 0.14, 1.4, 13], "900 K": [0.012, 0.12, 1.2, 11]}}, "fermi_level_below_the_valence_band_top_eV": {"300 K": [-0.14, -0.08, -0.02, 0.08], "600 K": [-0.34, -0.22, -0.09, 0.05], "900 K": [-0.55, -0.37, -0.19, 0.01]}, "conductivity_mass_in_electron_masses": {"300 K": [1.8, 1.8, 1.9, 2.2], "600 K": [2.3, 2.3, 2.3, 2.5], "900 K": [2.6, 2.6, 2.6, 2.8]}, "seebeck_mass_in_electron_masses": {"300 K": [3.6, 3.6, 3.6, 3.7], "600 K": [3.4, 3.4, 3.4, 3.3], "900 K": [3.1, 3.1, 3.1, 2.9]}, "highest_power_factor_over_relaxation_time_1e10_W_per_m_K2_s": {"300 K": 14, "600 K": 28, "900 K": 36}, "doping_at_that_power_factor_per_cm3": {"300 K": 5e+20, "600 K": 8e+20, "900 K": 1e+21}, "seebeck_coefficient_at_that_power_factor_microvolt_per_K": {"300 K": 149, "600 K": 172, "900 K": 190}, "gap_of_these_bands_eV": 3.77}, "ground_state": {"method": "r²SCAN", "program": "dft", "energy_above_hull_meV_per_atom": 35, "magnetic_order": "none"}, "notes_on_the_results": {"notes": ["The bands are r²SCAN's, corrected by a fit to HSE06's own levels at 41 k-points. Near the edges the fit misses a point that is left out of it by about 4 meV, on average.", "The bands have a gap of 3.77 eV, against a gap of 3.07 eV in r²SCAN with spin–orbit coupling.", "Within 0.3 eV of their top, the valence bands have maxima at a point near k = (0.31, 0.48, 0.5) (2 valleys, in one spin–orbit branch) and at a point near k = (0.35, 0.49, 0.5) (2 valleys, in one spin–orbit branch, 0.07 eV lower). Here k is in the reciprocal axes of the conventional cell. Valleys with a barrier of under 15 meV between them count as one. Where the coupling parts the spins, a valley that is named for a point may lie beside it.", "The highest power factor is sought among the dopings of 10¹⁷ to 10²¹ per cm³ that give the coefficient the carriers' own sign, and leave the Fermi level within 0.5 eV of the gap. At 900 K it is still rising at one of those limits.", "The remaining notes are on the crystal's structure and ground state.", "The crystal lies 35 meV per atom above another structure of this formula, a measured one (COD 1520934) in space group P2_12_12_1.", "Another structure of this formula, a measured one (COD 1530871) in space group P4_32_12, lies 34 meV per atom below the crystal."]}, "run_times": {"this_property": ["r²SCAN+SOC single point with band energies, 10 runs (12 atoms, 48 k-points): from 6 s (bands at 4 k-points) to 34 s (bands at 93 k-points) on 16 vCPUs, summing to 2.7 min.", "Gaussian-process model of a hybrid's correction to the bands, 3 runs: 3 s each on 4 vCPUs (AMD EPYC), summing to 9 s.", "HSE06+SOC single point with band energies, 2 runs (12 atoms, 32 k-points, light settings): 92 s (bands at 18 k-points) and 1.9 min (bands at 12 k-points) on 16 vCPUs.", "BoltzTraP2, band interpolation and Boltzmann transport (12 atoms, 14 bands, 423 irreducible k-points): 25 s on 4 vCPUs (AMD EPYC).", "BoltzTraP2, band interpolation and search for valleys (12 atoms, 14 bands, 423 irreducible k-points): 16 s on 4 vCPUs (AMD EPYC).", "Together these used 1.7 vCPU-hours."]}}